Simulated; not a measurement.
{"formula": "Ag2HgSnTe2Se2", "space_group": "C2", "property": "effective masses", "method": {"name": "r²SCAN+rVV10 without spin–orbit coupling or phonons, as the bare bands' conductivity masses, averaged over each edge's carriers at 300 K", "program": "The DFT code and BoltzTraP2 26.3.1"}, "notes": ["A carrier's mass is the harmonic mean over directions.", "The distance to the next band is the least at one k-point, among the states within 0.1 eV of the edge.", "A density-of-states mass gives the effective density of states at 300 K, and can lie under the conductivity mass where a band isn't parabolic.", "Spin–orbit coupling on its heavy atoms can change the masses markedly.", "The remaining notes are on the crystal's structure and ground state.", "r²SCAN+rVV10 puts Cu's and Ag's filled d levels too high, so such a compound's gap is typically 0.6 to 1.1 eV too narrow, and can close.", "With spin–orbit coupling a gap in r²SCAN+rVV10 is usually too narrow, so it needn't be nearer the real one than the gap without."], "caution": "Some of these results are doubtful; see the notes after them.", "structure": {"cell": {"a": 13.925, "b": 6.21, "c": 6.183, "beta": 115.49}, "sites": [["Ag", "4c", 0.2481, 0, 0.2864], ["Hg", "2a", 0, 0.5553, 0], ["Sn", "2b", 0, 0.0563, 0.5], ["Te", "4c", 0.1365, 0.7861, 0.8611], ["Se", "4c", 0.1193, 0.272, 0.3586]], "relaxed_in": "r²SCAN+rVV10", "starting_structure": "a calculated one from the Open Quantum Materials Database"}, "values": {"electron_mass_mₑ": 0.082, "electron_masses_by_direction_mₑ": {"along b": 0.074, "at 16° from the normal to the ab plane": 0.075, "at 16° from a": 0.1}, "electron_density_of_states_mass_mₑ": 0.073, "effective_density_of_conduction_states_at_300_K_per_cm3": 5e+17, "conduction_bottom_at": "Γ", "distance_to_the_next_conduction_band_eV": 1.92, "hole_mass_mₑ": 0.68, "hole_masses_by_direction_mₑ": {"at 29° from the normal to the ab plane": 0.57, "along b": 0.64, "at 29° from a": 0.91}, "hole_density_of_states_mass_mₑ": 1.2, "effective_density_of_valence_states_at_300_K_per_cm3": 3.4e+19, "valence_top_at": "Γ", "distance_to_the_next_valence_band_eV": 0.02}, "ground_state": {"method": "r²SCAN+rVV10", "program": "dft", "energy_above_hull_meV_per_atom": 39, "magnetic_order": "none"}, "notes_on_the_results": {"notes": ["Spin–orbit coupling may invert these bands, which would make these masses false.", "The gap of these bands, 0.12 eV, is well under HSE06's with spin–orbit coupling, 0.28, so a light band's mass is probably too light."], "on_the_method": {"known_error": "These bands' gap is far from HSE06's, which our tests don't cover, and a light band's mass can then be off by a factor of two or more."}}, "run_times": {"this_property": ["r²SCAN+rVV10 single point with band energies, 5 runs (8 atoms, 96 k-points): from 15 s (bands at 72 k-points) to 34 s (bands at 320 k-points) on 16 vCPUs (AMD EPYC), summing to 2.3 min.", "BoltzTraP2, band interpolation and Boltzmann transport (8 atoms, 4 bands, 601 irreducible k-points): 6 s on 4 vCPUs (AMD EPYC).", "Together these used 37 vCPU-minutes."]}}